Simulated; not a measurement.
{"formula": "Ag2AlSbTe4", "space_group": "I-4", "property": "Bader charges", "method": {"name": "r²SCAN+rVV10, with Bader's analysis of the density", "program": "our DFT code", "known_error": "In our tests on over 100 crystals, our DFT code's and VASP's mean charges of an element differed by 0.01 e in the median, and by about 0.3 e at most, in perchlorates, where our DFT code's match a calculation with all the electrons."}, "notes": ["A Bader charge is not an oxidation state: in a salt it's usually smaller, and in an alloy it also counts how the atoms share the space.", "Our own script averages the atoms' charges, and gives any maximum of the density on a bond between two like atoms of a non-metal or metalloid to those atoms.", "The values leave out spin–orbit coupling.", "The remaining notes are on the crystal's structure and ground state.", "r²SCAN+rVV10 puts Cu's and Ag's filled d levels too high, so such a compound's gap is typically 0.6 to 1.1 eV too narrow, and can close.", "With spin–orbit coupling a gap in r²SCAN+rVV10 is usually too narrow, so it needn't be nearer the real one than the gap without."], "structure": {"cell": {"a": 6.465, "c": 12.782}, "sites": [["Ag", "2a", 0, 0, 0], ["Ag", "2c", 0, 0.5, 0.25], ["Al", "2b", 0, 0, 0.5], ["Sb", "2d", 0, 0.5, 0.75], ["Te", "8g", 0.2242, 0.2533, 0.3861]], "relaxed_in": "r²SCAN+rVV10", "starting_structure": "a calculated one from the Alexandria database"}, "values": {"mean_charges_e": {"Ag": 0.16, "Al": 1.98, "Sb": 0.62, "Te": -0.73}, "mean_basin_volumes_Å3": {"Ag": 25.7, "Al": 8.8, "Sb": 33.2, "Te": 43.4}}, "ground_state": {"method": "r²SCAN+rVV10", "program": "our DFT code", "energy_above_hull_meV_per_atom": 121, "magnetic_order": "none"}, "run_times": {"this_property": ["Our DFT code, r²SCAN+rVV10 single point with Bader charges (8 atoms, 128 k-points): 43 s on 4 vCPUs (AMD EPYC)."]}}